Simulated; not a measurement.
{"formula": "U5Re3C8", "space_group": "P4/mbm", "property": "optical response and colour of a metal", "method": {"name": "r²SCAN", "program": "dft", "known_error": "In our tests on 21 metals, its reflectance near 633 nm missed the measured one by 4 percentage points in the median, but by 19 to 28 in copper, TiN and AuAl₂, and in an earlier test by 38 in VN."}, "notes": ["The spectrum is that of independent particles, without local fields or spin–orbit coupling. The free electrons' damping isn't calculated, but taken as 0.1 eV. The transitions between bands are smeared by 0.1 eV, and their lifetimes, which would smooth peaks and dips, are left out.", "A reflectance is a flat surface's at normal incidence, and the colour is that of its mirror reflection in daylight. They and ε are means over polarisations. The film is free-standing and has that mean ε, and the sunlight is AM1.5G. The sphere is far smaller than the wavelength, and a value for a range is a mean over photon energy.", "These are the figures of the magnetic order that is given, and can change much with that order. The plasma energy and colour can be far off if the moments are false. Correlation, which makes the electrons of a narrow f band heavier, is left out, so the real plasma energies are probably lower. Its magnetic order, with its orbitals, has less symmetry than the structure, and so adds to any difference between polarisations. Domains, or warmth, would average that part out. r²SCAN misplaces the f levels of uranium, so the transitions from or to them are unreliable.", "The lowest plasmon is taken as the first energy at which ε₁ rises through zero with an ε₂ under 2, or under 5 if that zero is sharp. The strongest peak of energy loss can lie far higher. Over 8 eV ε₁ often grazes zero, so the plasmon can be many eV wide, and another zero could have counted. Its energy hasn't been tested against measurement.", "The remaining notes are on the crystal's structure and ground state.", "A partly filled 5f shell has several states in r²SCAN, and a calculation can end in one that is up to 0.1 eV per atom above the lowest, with another gap and another ranking of the magnetic orders. In our tests, r²SCAN's volumes for metals with moments on uranium ran from 4% too small to 7% too large. In our tests against measurement, r²SCAN bound uranium's carbides too weakly, by 0.05 to 0.3 eV per atom, and most where they have least carbon.", "DFT can miss strong correlation in the 5f bands of uranium, so the real states at the Fermi level may be quite different.", "r²SCAN can give a metal moments that are too large, or that the real one lacks, and can choose the wrong order."], "caution": "The crystal's structure or ground state is in some doubt; see the notes after the results.", "structure": {"cell": {"a": 11.403, "c": 3.285}, "sites": [["U", "2c", 0, 0.5, 0.5], ["U", "8i", 0.0423, 0.2275, 0], ["Re", "2b", 0, 0, 0.5], ["Re", "4h", 0.2057, 0.7057, 0.5], ["C", "4g", 0.1197, 0.6197, 0], ["C", "4h", 0.3491, 0.8491, 0.5], ["C", "8j", 0.0993, 0.8488, 0.5]], "relaxed_in": "r²SCAN", "starting_structure": "a measured one from the Crystallography Open Database"}, "values": {"unscreened_plasma_energy_of_free_electrons_eV": 1.74, "least_unscreened_plasma_energy_over_polarisations_eV": 1.59, "polarisation_of_plasmon_and_onset": "along c", "lowest_plasmon_eV": 18.17, "interband_onset_eV": null, "reflectance_percent": {"450 nm": 46, "550 nm": 47, "633 nm": 50, "650 nm": 51}, "permittivity_at_633_nm": {"ε1": 4.4, "ε2": 19}, "interband_ε2": {"0.5 eV": 60, "0.75 eV": 42, "1 eV": 34, "1.25 eV": 28, "1.5 eV": 25, "2 eV": 19, "3 eV": 16, "5 eV": 10}, "colour_CIELAB": {"L*": 74, "a*": 2, "b*": 2, "C*": 2}, "sunlight_absorbed_by_an_opaque_piece_percent": 47, "daylight_through_a_10_nm_film_percent": 25, "width_of_hyperbolic_range_eV": 0.0, "absorption_of_a_small_sphere_in_water_um2_per_um3": {"400 to 700 nm": 12, "700 to 1350 nm": 4.8}, "mean_interband_ε2_from_800_to_2500_nm": 36}, "ground_state": {"method": "r²SCAN", "program": "dft", "energy_above_hull_meV_per_atom": 0, "magnetic_order": "ferrimagnetic", "kind_of_order_is_decided_in_this_method": false}, "notes_on_the_results": {"notes": ["The free electrons' plasma energy is 1.74 eV (1.6 across c and 1.9 along c). The plasmon is given for light polarised along c, where the crystal conducts best. That polarisation's ε₁ first rises through zero at 0.30 eV, but with an ε₂ of 67 that is too damped to count as a plasmon. The lowest zero that is sharp, or has little loss, is the plasmon at 18.17 eV.", "For light polarised along c, the ε₂ of the transitions between bands is already over 1 at 0.3 eV, the lowest energy that is looked at, so no onset is given. A clear window, in which it stays under 1 just above the plasmon, is looked for only where the plasmon lies under 5 eV.", "At 633 nm, depending on the polarisation, it reflects 49% across c and 51% along c, a contrast of 2 points.", "The absorption of a small sphere of it in water has no strong, clear peak between 0.5 and 5 eV, but rises to 44 μm² per μm³ by 5 eV. The sphere's plasmon needs ε₁ near −3.5 and a small ε₂.", "From 6.23 eV to 7.30 eV, ε₁ is negative for one polarisation and positive for another, and that is the widest of several such stretches. But to count as hyperbolic it has to be larger in size than ε₂ in both, and no such range is 0.05 eV wide. Within that stretch it comes nearest at 7.05 eV, where ε is 0.58 + 7.1i across c and −0.55 + 6.6i along c.", "The remaining notes are on the crystal's structure and ground state.", "The ground state's moments on uranium are the spins alone, without the orbital moments that spin–orbit coupling brings. The real moments on uranium, and their order, may be quite different, and in many such metals they vanish.", "The magnetic order is undecided, since the lowest states are too close to rank with confidence.", "In its magnetic order, a distortion strains the crystal by up to 0.3% and shifts atoms by up to 0.03 Å, which is averaged out in the structure that is given.", "Spin–orbit coupling takes the ground state's density of states at the Fermi level from 0.60 to 0.81 per eV per atom. So large a change may come from a sharp peak, and is then unreliable."]}, "run_times": {"this_property": ["r²SCAN single point with independent-particle optics (32 atoms, 256 k-points, 283 empty bands, k·p interpolation between the k-points, spin-polarised): 3.4 h on 16 vCPUs (AMD EPYC)."]}}